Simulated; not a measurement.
{"formula": "RhV2S4", "space_group": "C2/m", "property": "relaxed structure and formation energy", "method": {"name": "r²SCAN", "program": "dft", "known_error": "On magnetic metals in our tests, it missed measured formation enthalpies by 0.08 eV per atom and volumes by 2% on average. Its competing phases and elements may have used any of our builds. Put on one zero, their energies agreed within 0.13 meV per atom in nine of ten, but about one magnetic run in fifty ended in another state."}, "notes": ["A learned potential took the relaxation's first steps, and DFT finished it. No distortion of lower symmetry was looked for, except any that an order of spins or orbitals brings, so the crystal may be unstable against one.", "The hull is built from a list of measured and predicted phases of these elements, in the same method. Most of those were relaxed by a learned potential and then loosely by DFT, which in a few left the potential's cell as it was.", "In our tests the cohesive energies of 22 transition metals missed by 0.4 eV per atom on average, and a compound carries its elements' errors in proportion.", "The states at the Fermi level are averaged over about 0.1 eV.", "A label such as S1 counts that element's sites, in the structure's order.", "The formation energy is relative to fcc Rh, bcc V and orthorhombic S₈.", "Our list of phases has no other structure of this formula, so none was compared.", "Without a U, r²SCAN can turn an insulating sulfide or selenide with moments into a metal, as r²SCAN did GaV₄S₈ in our tests, though most such metals had no gap in HSE06 either.", "r²SCAN can give a metal moments that are too large, or that the real one lacks, and can choose the wrong order."], "caution": "Some of these results are doubtful; see the notes after them.", "values": {"formation_energy_eV_per_atom": -1.032, "energy_above_hull_meV_per_atom": 43, "cohesive_energy_eV_per_atom": 4.83, "band_gap_eV": 0.0, "states_at_fermi_level_per_eV_per_atom": 0.46, "unenhanced_sommerfeld_coefficient_mJ_per_K2_per_mol_of_atoms": 1.09, "density_g_per_cm3": 4.93, "volume_Å3_per_atom": 16.02, "magnetic_order": "antiferromagnetic", "kind_of_order_is_decided_in_this_method": true, "net_moment_μB_per_formula_unit": 0.0, "dimensions_of_bonding": 3, "is_polar": false, "nearest_neighbours_Å": {"V–S": 2.35, "Rh–S": 2.4}, "neighbours": {"Rh": "6 S (2 at 2.40 and 4 at 2.43 Å) and 2 V at 2.93 Å [RhS₆ octahedron]", "V": "6 S (3 at 2.35, 1 at 2.48 and 2 at 2.53 Å), 1 Rh at 2.93 Å and 2 V at 3.05 Å [VS₆ octahedron, angles 79 to 99°]", "S1": "3 V at 2.35 Å and 1 Rh at 2.40 Å", "S2": "2 Rh at 2.43 Å and 3 V (1 at 2.48 and 2 at 2.53 Å)"}, "shortest_distances_of_other_pairs_Å": {"Rh–Rh": 3.4}, "lowest_mixture_of_other_formulas": [{"formula": "V3S4", "space_group": "C2/m", "share_of_atoms": 0.667, "formation_energy_eV_per_atom": -1.304, "structure_is_from": "the Materials Project"}, {"formula": "Rh3S4", "space_group": "C2/m", "share_of_atoms": 0.333, "formation_energy_eV_per_atom": -0.619, "structure_is_from": "the Materials Project"}], "energy_above_that_mixture_meV_per_atom": 43}, "structure": {"cell": {"a": 12.299, "b": 3.403, "c": 5.955, "beta": 115.83}, "sites": [["Rh", "2a", 0, 0, 0], ["V", "4i", 0.2628, 0, 0.3006], ["S", "4i", 0.113, 0, 0.4448], ["S", "4i", 0.3643, 0, 0.0212]], "relaxed_in": "r²SCAN", "before_relaxation": {"source": "a calculated one, made by putting other elements into a structure from the Materials Project or the Crystallography Open Database and relaxing it with the learned potential PET-OMat", "space_group": "C2/m", "cell": {"a": 12.344, "b": 3.256, "c": 5.864, "beta": 114.93}, "sites": [["Rh", "2a", 0, 0, 0], ["V", "4i", 0.2586, 0, 0.3158], ["S", "4i", 0.1078, 0, 0.4521], ["S", "4i", 0.3571, 0, 0.0163]]}}, "notes_on_the_results": {"notes": ["Through its 6 S, Rh shares faces with 2 V, edges with 2 Rh, and corners with 12 V. Through its 6 S, V shares a face with 1 Rh, edges with 6 V, and corners with 6 Rh.", "A non-collinear magnetic order, of which none was calculated, is likely to be lower.", "In its magnetic order, a distortion strains the crystal by up to 0.2% and shifts atoms by up to 0.02 Å, which is averaged out in the structure that is given. Before that averaging, V has 6 S at 2.32 to 2.55 Å."]}, "run_times": {"relaxation_and_ground_state": ["r²SCAN single point, 6 runs (7 atoms): from 9 s (450 k-points, light settings) to 11 s (480 k-points, light settings) on 4 vCPUs (AMD EPYC), summing to 61 s.", "r²SCAN single point, 30 runs: from 5 s (7 atoms, 432 k-points, spin-polarised, light settings) to 39 s (14 atoms, 448 k-points, spin-polarised) on 16 vCPUs (AMD EPYC), summing to 7.3 min.", "r²SCAN relaxation, 7 runs: from 10 s (7 atoms, 384 k-points, 7 steps) to 69 s (28 atoms, 108 k-points, spin-polarised, 8 steps) on 16 vCPUs (AMD EPYC), summing to 4.2 min.", "r²SCAN single point with band energies (14 atoms, 448 k-points, bands at 484 k-points, spin-polarised): 43 s on 16 vCPUs (AMD EPYC).", "Together these used 3.3 vCPU-hours."]}}